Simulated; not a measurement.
{"formula": "PdSiTe3", "space_group": "C2/m", "property": "spin–orbit splittings at the band edges", "method": {"name": "r²SCAN with spin–orbit coupling", "program": "dft", "known_error": "In our tests on 11 semiconductors with no atom heavier than tellurium, r²SCAN's split-off energies were typically 5% under the measured ones (in Carrier and Wei, arXiv:cond-mat/0403409), while its gaps are usually too narrow, and its spin splittings have had only one test against measurement (Sakano et al., arXiv:1205.3005)."}, "notes": ["The bands, and so the gap, were made self-consistent with spin–orbit coupling, with no atom moved.", "The crystal has an inversion, which with time reversal keeps every level twofold, so no band's spins are split.", "Coordinates of k are in the reciprocal axes of the conventional cell.", "The remaining notes are on the crystal's structure and ground state.", "Without spin–orbit coupling, a narrow gap in r²SCAN+rVV10 of a compound of Sb, Te, Hg or Tl can be too wide as well as too narrow."], "caution": "The crystal's structure or ground state is in some doubt; see the notes after the results.", "structure": {"cell": {"a": 15.757, "b": 3.89, "c": 10.029, "beta": 104.39}, "sites": [["Pd", "4i", 0.1143, 0, 0.4699], ["Si", "4i", 0.4118, 0, 0.1977], ["Te", "4i", 0.131, 0, 0.9677], ["Te", "4i", 0.3143, 0, 0.3628], ["Te", "4i", 0.424, 0, 0.7095]], "relaxed_in": "r²SCAN+rVV10", "starting_structure": "a guess, made by putting other elements into a structure that a learned potential had relaxed, and scaling its cell"}, "values": {"r²SCAN_gap_without_the_coupling_eV": 0.81, "r²SCAN_gap_with_the_coupling_eV": 0.8, "valence_top_at": "near k = (0.17, 0, −0.06)", "conduction_bottom_at": "near k = (0.02, 0.23, −0.5)", "valence_spin_splitting_meV": 0, "valence_spin_splitting_coefficient_α_eV_Å": 0, "conduction_spin_splitting_meV": 0, "conduction_spin_splitting_coefficient_α_eV_Å": 0}, "ground_state": {"method": "r²SCAN+rVV10", "program": "dft", "energy_above_hull_meV_per_atom": 75, "magnetic_order": "none"}, "notes_on_the_results": {"notes": ["Without the coupling, neither edge is a threefold level that lies clear of the other bands, so no split-off energy is given.", "The remaining notes are on the crystal's structure and ground state.", "The crystal's relaxation moved far from the starting structure."]}, "run_times": {"this_property": ["r²SCAN single point, 2 runs (10 atoms): 10 s (36 k-points) and 16 s (120 k-points) on 4 vCPUs (AMD EPYC).", "r²SCAN single point with band energies, 5 runs (10 atoms, 36 k-points): from 13 s (bands at 15 k-points) to 29 s (bands at 62 k-points) on 4 vCPUs (AMD EPYC), summing to 86 s.", "r²SCAN+SOC single point with band energies (10 atoms, 36 k-points, with a search for the band edges over many further k-points): 19 s on 16 vCPUs (AMD EPYC).", "Together these used 13 vCPU-minutes."]}}